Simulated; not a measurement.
{"formula": "Pd6SnB2", "space_group": "C2/m", "property": "relaxed structure and formation energy", "method": {"name": "r²SCAN", "program": "dft", "known_error": "On alloys and other crystals with few anions or none in our tests, it missed measured formation enthalpies by 0.05 eV per atom and volumes by 1.5% on average. Its competing phases and elements may have used any of our builds. Put on one zero, their energies agreed within 0.13 meV per atom in nine of ten, but about one magnetic run in fifty ended in another state."}, "notes": ["A learned potential took the relaxation's first steps, and DFT finished it. No distortion of lower symmetry was looked for, except any that an order of spins or orbitals brings, so the crystal may be unstable against one.", "The values with spin–orbit coupling rest on a further run, with no atom moved. All the others leave it out.", "The hull is built from a list of measured and predicted phases of these elements, in the same method. Most of those were relaxed by a learned potential and then loosely by DFT, which in a few left the potential's cell as it was.", "In our tests the cohesive energies of 22 transition metals missed by 0.4 eV per atom on average, and a compound carries its elements' errors in proportion.", "The states at the Fermi level are averaged over about 0.1 eV.", "A label such as Pd1 counts that element's sites, in the structure's order.", "Our list of phases has no other structure of this formula, so none was compared.", "r²SCAN puts grey tin, the reference for Sn, about 0.1 eV per atom too far below white tin, the metal (against the real difference in Mehl et al., arXiv:2010.07168). So a metal's formation energy can be about 0.1 eV too high for each Sn atom, as our fit to measured intermetallics also finds, with a wide scatter. That changes its energy above the hull only where elemental Sn is a competing phase."], "values": {"formation_energy_eV_per_atom": -0.29, "energy_above_hull_meV_per_atom": 71, "cohesive_energy_eV_per_atom": 4.76, "band_gap_eV": 0.0, "states_at_fermi_level_per_eV_per_atom": 0.31, "unenhanced_sommerfeld_coefficient_mJ_per_K2_per_mol_of_atoms": 0.73, "density_g_per_cm3": 9.92, "volume_Å3_per_atom": 14.48, "magnetic_order": "none", "formation_energy_with_spin_orbit_eV_per_atom": -0.285, "band_gap_with_spin_orbit_eV": 0.0, "states_at_fermi_level_with_spin_orbit_per_eV_per_atom": 0.31, "dimensions_of_bonding": 3, "is_polar": false, "nearest_neighbours_Å": {"Pd–B": 2.1, "Pd–Sn": 2.72}, "neighbours": {"Pd1": "2 B at 2.12 Å (98° apart), 1 Sn at 2.72 Å and 6 Pd at 2.78 to 2.92 Å", "Pd2": "1 B at 2.10 Å, 3 Sn (1 at 2.76 and 2 at 2.77 Å) and 5 Pd (2 at 2.88, 1 at 2.92 and 2 at 2.98 Å)", "Pd3": "3 B (2 at 2.13 and 1 at 2.18 Å) and 6 Pd (3 at 2.78, 2 at 2.79 and 1 at 2.85 Å)", "Sn": "8 Pd (2 at 2.72, 2 at 2.76 and 4 at 2.77 Å) and 2 Sn at 3.20 Å", "B": "6 Pd at 2.10 to 2.18 Å [BPd₆ octahedron, angles 80 to 101°]"}, "lowest_mixture_of_other_formulas": [{"formula": "Pd2B", "space_group": "Pnnm", "share_of_atoms": 0.5, "formation_energy_eV_per_atom": -0.277, "structure_is_from": "the Materials Project"}, {"formula": "Pd3Sn", "space_group": "Pm-3m", "share_of_atoms": 0.444, "formation_energy_eV_per_atom": -0.5, "structure_is_from": "the Materials Project"}, {"formula": "B", "share_of_atoms": 0.056}], "energy_above_that_mixture_meV_per_atom": 71}, "structure": {"cell": {"a": 8.734, "b": 3.203, "c": 9.393, "beta": 97.38}, "sites": [["Pd", "4i", 0.0443, 0, 0.2923], ["Pd", "4i", 0.2648, 0, 0.8689], ["Pd", "4i", 0.3458, 0, 0.4291], ["Sn", "2a", 0, 0, 0], ["B", "4i", 0.3006, 0, 0.6518]], "relaxed_in": "r²SCAN", "before_relaxation": {"source": "a calculated one from the Alexandria database", "space_group": "C2/m", "cell": {"a": 8.914, "b": 3.213, "c": 9.416, "beta": 97.94}, "sites": [["Pd", "4i", 0.0447, 0, 0.2934], ["Pd", "4i", 0.2627, 0, 0.8679], ["Pd", "4i", 0.3459, 0, 0.4286], ["Sn", "2a", 0, 0, 0], ["B", "4i", 0.3012, 0, 0.6513]]}}, "notes_on_the_results": {"notes": ["The formation energy is relative to fcc Pd (ferromagnetic in r²SCAN, unlike the real metal; the moments lower that metal by about 10 meV per Pd atom), grey Sn and α-rhombohedral B.", "No lower state came from starting with parallel spins."]}, "run_times": {"relaxation_and_ground_state": ["The learned potential PET-MAD, first guess at the structure, which DFT may not use (9 atoms): 14 s on 4 vCPUs (AMD EPYC).", "r²SCAN single point, 2 runs (9 atoms): 8 s (288 k-points, light settings) and 12 s (80 k-points, spin-polarised) on 4 vCPUs (AMD EPYC).", "r²SCAN single point, 3 runs (9 atoms): from 7 s (288 k-points, spin-polarised, light settings) to 11 s (768 k-points) on 16 vCPUs, summing to 25 s.", "r²SCAN relaxation, 2 runs (9 atoms): 12 s (320 k-points, 6 steps) and 12 s (768 k-points, 5 steps) on 16 vCPUs (AMD EPYC).", "r²SCAN single point with band energies (9 atoms, 384 k-points, bands at 451 k-points): 26 s on 16 vCPUs (Intel Xeon).", "r²SCAN single point with density of states (9 atoms, 144 k-points, 1,152-point k-mesh for the density of states): 6 s on 16 vCPUs (Intel Xeon).", "r²SCAN+SOC single point with density of states (9 atoms, 144 k-points, 1,152-point k-mesh for the density of states): 35 s on 16 vCPUs (Intel Xeon).", "Together these used 33 vCPU-minutes."]}}